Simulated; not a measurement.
{"formula": "YCo2SiP", "space_group": "I4mm", "property": "relaxed structure and formation energy", "method": {"name": "r²SCAN", "program": "dft", "known_error": "On magnetic metals in our tests, it missed measured formation enthalpies by 0.08 eV per atom and volumes by 2% on average. Its competing phases and elements may have used any of our builds. Put on one zero, their energies agreed within 0.13 meV per atom in nine of ten, but about one magnetic run in fifty ended in another state."}, "notes": ["A learned potential took the relaxation's first steps, and DFT finished it. No distortion of lower symmetry was looked for, except any that an order of spins or orbitals brings, so the crystal may be unstable against one.", "The hull is built from a list of measured and predicted phases of these elements, in the same method. Most of those were relaxed by a learned potential and then loosely by DFT, which in a few left the potential's cell as it was.", "In our tests the cohesive energies of 22 transition metals missed by 0.4 eV per atom on average, and a compound carries its elements' errors in proportion.", "The states at the Fermi level are averaged over about 0.1 eV.", "Our list of phases has no other structure of this formula, so none was compared.", "r²SCAN puts the magnetic metals Cr, Fe and Co too low in energy beside many of their compounds, so one that has been made can seem unstable, most of all where that element is among its competing phases. In our tests, the formation energies of CoSb, Co₂P, Zr₂Co, HfCo₂, FeGe, FeSi and Cr₃Si lay about 0.1 to 0.2 eV per atom above measured ones, but those of Pt's alloys with Cr or Fe (CrPt₃, FePt, FePt₃ and Fe₃Pt) lay about as far below.", "r²SCAN can give a metal moments that are too large, or that the real one lacks, and can choose the wrong order."], "structure": {"cell": {"a": 3.881, "c": 9.376}, "sites": [["Y", "2a", 0, 0, 0], ["Co", "4b", 0, 0.5, 0.2459], ["Si", "2a", 0, 0, 0.3689], ["P", "2a", 0, 0, 0.6295]], "relaxed_in": "r²SCAN", "before_relaxation": {"source": "a calculated one from the Open Quantum Materials Database", "space_group": "I4mm", "cell": {"a": 3.85, "c": 9.516}, "sites": [["Y", "2a", 0, 0, 0], ["Co", "4b", 0, 0.5, 0.246], ["Si", "2a", 0, 0, 0.3724], ["P", "2a", 0, 0, 0.6259]]}}, "values": {"formation_energy_eV_per_atom": -0.924, "energy_above_hull_meV_per_atom": 16, "cohesive_energy_eV_per_atom": 5.25, "band_gap_eV": 0.0, "states_at_fermi_level_per_eV_per_atom": 0.41, "unenhanced_sommerfeld_coefficient_mJ_per_K2_per_mol_of_atoms": 0.96, "density_g_per_cm3": 6.25, "volume_Å3_per_atom": 14.13, "magnetic_order": "ferromagnetic", "kind_of_order_is_decided_in_this_method": true, "net_moment_μB_per_formula_unit": 1.29, "dimensions_of_bonding": 3, "is_polar": true, "nearest_neighbours_Å": {"Co–P": 2.23, "Co–Si": 2.26, "Y–P": 3.0}, "neighbours": {"Y": "4 P at 3.00 Å, 4 Si at 3.01 Å and 8 Co (4 at 3.01 and 4 at 3.07 Å) [1 more P at 3.47 Å]", "Co": "2 P at 2.23 Å, 2 Si at 2.26 Å, 4 Co at 2.74 Å and 4 Y (2 at 3.01 and 2 at 3.07 Å)", "Si": "4 Co at 2.26 Å, 1 P at 2.44 Å and 4 Y at 3.01 Å [1 more Y at 3.46 Å]", "P": "4 Co at 2.23 Å, 1 Si at 2.44 Å and 4 Y at 3.00 Å"}, "shortest_distances_of_other_pairs_Å": {"Y–Y": 3.88, "Si–Si": 3.88}, "lowest_mixture_of_other_formulas": [{"formula": "Co3Si", "space_group": "Fm-3m", "share_of_atoms": 0.4, "formation_energy_eV_per_atom": -0.24, "structure_is_by_analogy": true}, {"formula": "YP", "space_group": "Fm-3m", "share_of_atoms": 0.4, "formation_energy_eV_per_atom": -1.872, "structure_is_from": "the Materials Project"}, {"formula": "CoSi", "space_group": "P2_13", "share_of_atoms": 0.2, "formation_energy_eV_per_atom": -0.479, "structure_is_from": "the Materials Project"}], "energy_above_that_mixture_meV_per_atom": 16}, "notes_on_the_results": {"notes": ["Through its 4 P, Y shares edges with 4 Y, and corners with 4 Y (Y–P–Y 132°). That count leaves out Co and Si.", "The formation energy is relative to hcp Y (ferromagnetic in r²SCAN, unlike the real metal; the moments lower that metal by about 40 meV per Y atom), ferromagnetic fcc Co (lower in r²SCAN than its usual form), diamond Si and black P (measured enthalpies usually start from red P or else from white P, which lies higher)."]}, "run_times": {"relaxation_and_ground_state": ["The learned potential PET-OMat, first guess at the structure, which DFT may not use (5 atoms): 13 s on 4 vCPUs (AMD EPYC).", "r²SCAN single point, 9 runs: from 6 s (5 atoms, 600 k-points, light settings) to 35 s (5 atoms, 1,600 k-points, spin-polarised) on 4 vCPUs (AMD EPYC), summing to 3.0 min.", "r²SCAN single point, 6 runs (spin-polarised): from 12 s (10 atoms, 864 k-points) to 60 s (20 atoms, 432 k-points) on 16 vCPUs (AMD EPYC), summing to 3.8 min.", "r²SCAN relaxation (5 atoms, 512 k-points, spin-polarised, 6 steps): 29 s on 4 vCPUs (AMD EPYC).", "r²SCAN relaxation, 5 runs (spin-polarised): from 16 s (5 atoms, 1,600 k-points, 4 steps) to 46 s (20 atoms, 144 k-points, 6 steps) on 16 vCPUs (AMD EPYC), summing to 2.1 min.", "r²SCAN single point, 2 runs (spin-polarised, light settings): 85 s (5 atoms, 600 k-points) and 3.1 min (10 atoms, 300 k-points) on 4 vCPUs (AMD EPYC).", "r²SCAN single point (20 atoms, 150 k-points, spin-polarised, light settings): 46 s on 16 vCPUs (AMD EPYC).", "r²SCAN single point with band energies (5 atoms, 1,728 k-points, bands at 284 k-points, spin-polarised): 16 s on 16 vCPUs (AMD EPYC).", "Together these used 2.4 vCPU-hours."]}}